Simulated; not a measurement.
{"formula": "Rb2Pd3Se4", "space_group": "Fddd", "property": "point defect", "of": {"defect": "Se vacancy"}, "method": {"name": "HSE06 supercell at one k-point, with the atoms held where r²SCAN+rVV10 left them after a search in PBEsol, and corrected for its size", "program": "VASP 6.6.1, with our DFT code for the band gap and the permittivities, and pydefect 0.10.1 for the correction", "known_error": "Seven anion vacancies' levels were 0.5 eV from measured ones on average."}, "notes": ["Charges from +2 to 0 were calculated, in a supercell of 54 atoms whose images lie 11.0 Å apart. There, at one mean-value k-point, away from Γ, VASP relaxed five defect structures with PBEsol, and then, with r²SCAN+rVV10, the best at each charge that the defect held. A relaxation stops, often at its first step in the second functional, once it is predicted to gain under 4 meV more in the first or 8 meV in the second, and that gain is counted. One that runs out of steps may have up to 50 meV left. The size correction (after Kumagai and Oba) uses a static permittivity of 8.7 to 10.7 by axis."], "caution": "Some of these results are doubtful; see the notes after them.", "values": {"host_band_gap_eV": 1.63, "stable_charges": [1, 0], "further_charges_may_be_stable": true, "transition_levels": [{"charges": "+1/0", "above_valence_band_eV": 0.12, "below_conduction_band_eV": 1.5}]}, "structure": {"origin_choice": 2, "cell": {"a": 6.36, "b": 11.051, "c": 26.861}, "sites": [["Rb", "16g", 0.125, 0.125, 0.5502], ["Pd", "8a", 0.125, 0.125, 0.125], ["Pd", "16g", 0.125, 0.125, 0.3746], ["Se", "32h", 0.1217, 0.2914, 0.0637]], "relaxed_in": "r²SCAN+rVV10", "starting_structure": "a calculated one from the Materials Project"}, "ground_state": {"method": "r²SCAN+rVV10", "program": "our DFT code", "energy_above_hull_meV_per_atom": 0, "magnetic_order": "none"}, "notes_on_the_results": {"notes": ["VASP then ran HSE06 on two of the defect's structures and on the perfect cell, with the atoms held. Those are the states that were stable in r²SCAN or might become so, and the hybrid hasn't tested any other charge. The valence-band top is the perfect cell's highest level, moved by r²SCAN's step from its k-point to the true top, and the gap of 1.6 eV is HSE06's by our DFT code.", "As the Fermi level rises through the gap, the defect's charge goes from +1 to 0. (+1/0) lies 0.12 eV above the valence-band top and 1.50 eV below the conduction-band bottom. No negative state was found to be stable in the gap.", "Counting from the valence-band top, the study from r²SCAN+rVV10's energies, in the same gap, has no level in the gap.", "At a charge of +1, with one unpaired electron and 72% of the atoms' spin on three Pd and three Se, its 3 nearest Pd (at first 2.47 Å away) move by under 0.05 Å on average. At a charge of 0, its 3 nearest Pd (at first 2.47 Å away) move by under 0.05 Å on average.", "No run was made at a negative charge, since the search stops where PBEsol shows no level of the defect's own for more electrons, so such a state isn't ruled out.", "The remaining notes are on the crystal's structure and ground state.", "At its size, the gap in r²SCAN+rVV10 is typically 20 to 40% too narrow, by our tests, and can be under half the real one."]}, "run_times": {"this_property": ["Our DFT code, r²SCAN single point, 2 runs (18 atoms): 17 s (20 k-points) and 32 s (96 k-points) on 4 vCPUs (AMD EPYC).", "Our DFT code, r²SCAN single point with band energies, 3 runs (18 atoms, 20 k-points): from 12 s (bands at 34 k-points) to 15 s (bands at 43 k-points) on 16 vCPUs (AMD EPYC), summing to 40 s.", "Our DFT code, HSE06 single point with band energies (18 atoms, 50 k-points, bands at 4 k-points): 5.9 min on 32 vCPUs (AMD EPYC).", "Our DFT code, r²SCAN single point with band energies (18 atoms, 75 k-points, bands at 4 k-points): 14 s on 4 vCPUs (AMD EPYC).", "Our DFT code, r²SCAN DFPT Γ-point phonons, permittivity and Born charges with their ground state (18 atoms, 75 k-points, further k-points of its own for the field's response): 2.0 min on 16 vCPUs (AMD EPYC).", "pydefect, finite-size charge corrections, 5 runs: 2 to 3 s each on 4 vCPUs (AMD EPYC), summing to 12 s.", "Its runs, timed or not, include those on the perfect crystal, and the semilocal search for the defect's structures."]}}